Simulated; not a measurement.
{"formula": "Cu4Te5Se", "space_group": "Pmmn", "property": "electric field gradients and quadrupole couplings", "method": {"name": "r²SCAN", "program": "dft", "known_error": "In our tests on 74 crystals, 83 quadrupole couplings of various elements lay typically 10% from the measured ones, and within 25% four times in five, though small ones can be far off."}, "notes": ["The gradients are for atoms at rest. Vzz is the tensor's principal value of largest size. A coupling is the size of eQVzz/h, for the isotope's tabulated quadrupole moment Q (Stone, IAEA, INDC(NDS)-0833, 2021). A site's number counts its element's sites in the structure's order.", "Spin–orbit coupling is left out, which can move the gradients at and beside Te. In our tests it moved some heavy elements' by next to nothing, and Bi's in Bi₂Se₃ by over half."], "caution": "Some of these results are doubtful; see the notes after them.", "values": {"sites": {"Cu1": {"Vzz_1e21_V_per_m2": -0.51, "asymmetry": 0.85, "Vzz_axis": "at 41° to its shortest bond (to Se)", "isotope": "63Cu", "quadrupole_coupling_size_MHz": 2.7, "highest_NQR_line_MHz": 1.5}, "Cu2": {"Vzz_1e21_V_per_m2": 5.8, "asymmetry": 0.79, "Vzz_axis": "along b", "isotope": "63Cu", "quadrupole_coupling_size_MHz": 30.9, "highest_NQR_line_MHz": 17.0}, "Te1": {"Vzz_1e21_V_per_m2": 30.4, "asymmetry": 0.58}, "Te2": {"Vzz_1e21_V_per_m2": 41.1, "asymmetry": 0.06}, "Se": {"Vzz_1e21_V_per_m2": 13.0, "asymmetry": 0.54}}}, "structure": {"origin_choice": 2, "cell": {"a": 8.085, "b": 8.811, "c": 6.737}, "sites": [["Cu", "4e", 0.25, 0.5099, 0.0059], ["Cu", "4f", 0.5147, 0.25, 0.5803], ["Te", "2a", 0.25, 0.25, 0.7879], ["Te", "8g", 0.0015, 0.593, 0.7554], ["Se", "2b", 0.25, 0.75, 0.2091]], "relaxed_in": "r²SCAN", "starting_structure": "a calculated one from the Alexandria database"}, "ground_state": {"method": "r²SCAN", "program": "dft", "energy_above_hull_meV_per_atom": 84, "magnetic_order": "none"}, "notes_on_the_results": {"notes": ["At Cu1, a coarser mesh of k-points changes the gradient by 22%.", "By Löwdin's projections, Cu1's d orbitals hold 9.68 electrons, and dxy + dx²−y² − (dxz + dyz)/2 − dz² is 0.00, with z along the axis of Vzz; Cu2's d orbitals hold 9.74 electrons, and dxy + dx²−y² − (dxz + dyz)/2 − dz² is 0.00, with z along the axis of Vzz. These counts move charge from anions to cations, so they compare only between sites with like neighbours, and to about 0.03 electron. A positive imbalance makes Vzz more positive, but uneven p orbitals, which aren't counted, often outweigh it.", "At Te1, Te2 and Se, a coarser mesh of k-points may change the gradient by up to a quarter, or by 0.04 × 10²¹ V/m² where it is small.", "Where the asymmetry is near 1, Vzz's sign and axis say little."]}, "run_times": {"this_property": ["r²SCAN single point with electric field gradients, 2 runs (20 atoms): 47 s (180 k-points) and 87 s (420 k-points) on 16 vCPUs (Intel Xeon).", "r²SCAN single point (20 atoms, 180 k-points): 68 s on 16 vCPUs (Intel Xeon).", "Together these used 54 vCPU-minutes."]}}